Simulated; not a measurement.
{"formula": "MgNiO3", "space_group": "R-3", "property": "Seebeck coefficient against doping and temperature", "of": {"carriers": "holes"}, "method": {"name": "Boltzmann equation at a constant relaxation time, on HSE06's bands with spin–orbit coupling", "program": "The DFT code and BoltzTraP2 26.3.1", "known_error": "In our only tests with gaps over 1 eV in r²SCAN, on three oxides and TiCoSb, whose gaps reach 2.2 eV, it fell short of all 14 measured coefficients, typically by a third. Our tests had bands that were fitted to HSE06's levels at fewer k-points."}, "notes": ["Each mass is that of one parabolic band with as many holes and the same conductivity or Seebeck coefficient.", "The values without an axis are for grains of all orientations side by side.", "While one sign of carrier conducts, the coefficient depends on how the relaxation time changes with energy, and not on its length. The second set of values has scattering in proportion to the density of states, which in doped crystals missed measurements by more, nearly always falling short, and sometimes had the wrong sign.", "Doping only moves the Fermi level in the static crystal's bands, which is crude at 10²¹ per cm³. Phonon drag and polarons are left out, and whether the crystal can be so doped or so heated isn't calculated.", "The remaining notes are on the crystal's structure and ground state.", "In a compound of low-spin Fe, Co or Ni without moments, the gap in r²SCAN+U can be too wide as well as too narrow."], "caution": "Some of these results are doubtful; see the notes after them.", "structure": {"cell": {"a": 4.879, "c": 13.52}, "sites": [["Mg", "6c", 0, 0, 0.1393], ["Ni", "6c", 0, 0, 0.3396], ["O", "18f", 0.0182, 0.3778, 0.923]], "relaxed_in": "r²SCAN+U (U = 2.4 eV on Ni)", "starting_structure": "a guess, made by putting other elements into another crystal's structure, and relaxing or resizing it with learned potentials"}, "values": {"net_doping_per_cm3": [1e+18, 1e+19, 1e+20, 1e+21], "seebeck_coefficient_microvolt_per_K": {"300 K": [846, 647, 449, 254], "600 K": [907, 709, 510, 312], "900 K": [931, 733, 534, 335]}, "seebeck_coefficient_with_scattering_by_density_of_states_microvolt_per_K": {"300 K": [812, 614, 416, 224], "600 K": [909, 710, 512, 317], "900 K": [958, 759, 561, 364]}, "seebeck_coefficient_by_axis_microvolt_per_K": {"a": {"300 K": [847, 649, 450, 255], "600 K": [904, 705, 507, 308], "900 K": [928, 730, 531, 332]}, "c": {"300 K": [845, 646, 448, 254], "600 K": [911, 712, 514, 316], "900 K": [934, 736, 537, 338]}}, "conductivity_over_relaxation_time_1e18_per_ohm_m_s": {"300 K": [0.0048, 0.048, 0.48, 4.6], "600 K": [0.0037, 0.037, 0.37, 3.6], "900 K": [0.0031, 0.031, 0.31, 3.0]}, "conductivity_over_relaxation_time_by_axis_1e18_per_ohm_m_s": {"a": {"300 K": [0.0037, 0.037, 0.37, 3.6], "600 K": [0.0028, 0.028, 0.28, 2.8], "900 K": [0.0023, 0.023, 0.23, 2.3]}, "c": {"300 K": [0.007, 0.07, 0.69, 6.7], "600 K": [0.0054, 0.054, 0.54, 5.3], "900 K": [0.0046, 0.046, 0.46, 4.5]}}, "fermi_level_below_the_valence_band_top_eV": {"300 K": [-0.2, -0.14, -0.08, -0.02], "600 K": [-0.45, -0.33, -0.21, -0.09], "900 K": [-0.71, -0.53, -0.35, -0.17]}, "conductivity_mass_in_electron_masses": {"300 K": [5.8, 5.8, 5.9, 6.1], "600 K": [7.7, 7.7, 7.7, 7.8], "900 K": [9.1, 9.1, 9.1, 9.2]}, "seebeck_mass_in_electron_masses": {"300 K": [15, 15, 15, 15], "600 K": [12, 12, 12, 12], "900 K": [9.9, 9.9, 9.8, 9.7]}, "highest_power_factor_over_relaxation_time_1e10_W_per_m_K2_s": {"300 K": 30, "600 K": 35, "900 K": 34}, "doping_at_that_power_factor_per_cm3": {"300 K": 1e+21, "600 K": 1e+21, "900 K": 1e+21}, "seebeck_coefficient_at_that_power_factor_microvolt_per_K": {"300 K": 254, "600 K": 312, "900 K": 335}, "gap_of_these_bands_eV": 3.1}, "ground_state": {"method": "r²SCAN+U", "program": "dft", "energy_above_hull_meV_per_atom": 78, "magnetic_order": "none"}, "notes_on_the_results": {"notes": ["The holes are so heavy that they may hop rather than move in bands, which the calculation assumes.", "HSE06's levels were calculated at every k-point. A rough fit to them, from r²SCAN's bands, served only to choose the first of those k-points.", "The bands have a gap of 3.10 eV, against a gap of 1.63 eV in r²SCAN with spin–orbit coupling.", "Within 0.3 eV of their top, the valence bands have maxima at Γ (one valley), at Γ (one valley, 0.02 eV lower) and at Γ (one valley, 0.05 eV lower).", "The sums count the calculated bands' states within 1.2 eV of the band edges, with BoltzTraP2's limit on the Fermi function's argument (fd._FD_XMAX) set to 60. For the second set, our script finds the mean squared velocity at each energy in bins of 0.005 meV, on up to eight randomly shifted k-meshes.", "BoltzTraP2 interpolated the bands from 317 k-points that symmetry leaves distinct, and misses further points near the edges by about 1 meV. As a check, the sums were repeated with those further points in the interpolation, with other random shifts. That changes the given tables of Seebeck coefficients and conductivities by 1% or less, with a coefficient's size taken as at least 86 μV/K and at most 500.", "The highest power factor is sought among the dopings of 10¹⁷ to 10²¹ per cm³ that give the coefficient the carriers' own sign, and leave the Fermi level within 0.5 eV of the gap. At 300, 600 and 900 K it is still rising at one of those limits."]}, "run_times": {"this_property": ["r²SCAN single point, 2 runs (10 atoms): 7 s (100 k-points) and 14 s (432 k-points) on 4 vCPUs (AMD EPYC).", "r²SCAN single point with band energies, 3 runs (10 atoms, 100 k-points): from 8 s (bands at 19 k-points) to 14 s (bands at 140 k-points) on 4 vCPUs (AMD EPYC), summing to 33 s.", "r²SCAN+SOC single point with band energies, 7 runs (10 atoms, 100 k-points): from 9 s (bands at 48 k-points) to 14 s (bands at 97 k-points) on 16 vCPUs (AMD EPYC), summing to 80 s.", "r²SCAN+SOC single point with band energies (10 atoms, 100 k-points, bands at 10 k-points): 14 s on 4 vCPUs (AMD EPYC).", "Gaussian-process model of a hybrid's correction to the bands, 5 runs: 1 to 4 s each on 4 vCPUs (Intel Xeon), summing to 13 s.", "HSE06+SOC single point with band energies, 4 runs (10 atoms, 50 k-points, light settings): from 45 s (bands at 16 k-points) to 57 s (bands at 20 k-points) on 16 vCPUs (AMD EPYC), summing to 3.4 min.", "HSE06+SOC single point with band energies, 4 runs (10 atoms, 50 k-points, light settings): from 4.3 min to 8.5 min (both of those: bands at 173 k-points) on 16 vCPUs (Intel Xeon), summing to 25 min.", "BoltzTraP2, band interpolation and Boltzmann transport, 2 runs (10 atoms, 11 bands): 31 s (357 irreducible k-points) and 35 s (317 irreducible k-points) on 4 vCPUs (AMD EPYC).", "BoltzTraP2, band interpolation and search for valleys (10 atoms, 11 bands, 317 irreducible k-points): 5 s on 4 vCPUs (AMD EPYC).", "Together these used 8.1 vCPU-hours."]}}